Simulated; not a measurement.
{"formula": "Ti2Pt2SnSi", "space_group": "Pm", "property": "point defect", "of": {"defect": "In on Si's site", "site": ["Si", "1b", 0.619, 0.5, 0.3671]}, "method": {"name": "HSE06 supercell at one k-point, with the atoms held where r²SCAN left them after a search in PBEsol, and corrected for its size", "program": "VASP 6.6.1, with our DFT code for the band gap and the permittivities, and pydefect 0.10.1 for the correction"}, "notes": ["Only the nearest neighbours are listed, so longer bonds may be left out.", "The remaining notes are on the crystal's structure and ground state.", "In an intermetallic compound, boride, carbide or silicide of a transition metal, the gap in r²SCAN can be too wide as well as too narrow.", "With spin–orbit coupling a gap in r²SCAN is usually too narrow, so it needn't be nearer the real one than the gap without."], "caution": "Some of these results are doubtful; see the notes after them.", "values": {"host_band_gap_eV": 1.43, "stable_charges": [0, -1], "transition_levels": [{"charges": "0/-1", "above_valence_band_eV": null, "below_conduction_band_eV": null}]}, "structure": {"cell": {"a": 10.441, "b": 4.257, "c": 10.469, "beta": 109.44}, "sites": [["Ti", "1a", 0, 0, 0], ["Ti", "1a", 0.2426, 0, 0.7536], ["Ti", "1a", 0.4903, 0, 0.4848], ["Ti", "1a", 0.751, 0, 0.2467], ["Ti", "1b", 0.1201, 0.5, 0.3632], ["Ti", "1b", 0.3687, 0.5, 0.1199], ["Ti", "1b", 0.627, 0.5, 0.8765], ["Ti", "1b", 0.8658, 0.5, 0.6202], ["Pt", "1a", 0.239, 0, 0.9987], ["Pt", "1a", 0.4962, 0, 0.7466], ["Pt", "1a", 0.7326, 0, 0.4838], ["Pt", "1a", 0.9999, 0, 0.2391], ["Pt", "1b", 0.1178, 0.5, 0.6361], ["Pt", "1b", 0.3673, 0.5, 0.357], ["Pt", "1b", 0.635, 0.5, 0.1321], ["Pt", "1b", 0.882, 0.5, 0.8826], ["Sn", "1a", 0.4977, 0, -0.0001], ["Sn", "1a", 0.7478, 0, 0.7452], ["Sn", "1a", 0.9951, 0, 0.4955], ["Sn", "1b", 0.3669, 0.5, 0.6165], ["Si", "1a", 0.2455, 0, 0.243], ["Si", "1b", 0.1203, 0.5, 0.8757], ["Si", "1b", 0.619, 0.5, 0.3671], ["Si", "1b", 0.875, 0.5, 0.1223]], "relaxed_in": "r²SCAN", "starting_structure": "a calculated one from the Open Quantum Materials Database"}, "ground_state": {"method": "r²SCAN", "program": "our DFT code", "energy_above_hull_meV_per_atom": 27, "magnetic_order": "none"}, "notes_on_the_results": {"notes": ["Charges from +1 to −1 were calculated, in a supercell of 72 atoms whose images lie 10.4 Å apart. There, at one mean-value k-point, away from Γ, VASP relaxed ten defect structures with PBEsol, and then, with r²SCAN, the best at each charge that the defect held. A relaxation stops, often at its first step in the second functional, once it is predicted to gain under 4 meV more in the first or 8 meV in the second, and that gain is counted. One that runs out of steps may have up to 50 meV left. The size correction (after Kumagai and Oba) uses a static permittivity of 23. Of three sites it is on the one that is lowest at a charge of −1, by 0.04 and 0.10 eV in PBEsol. Its other charges were started only there, and on another site its levels may differ. Of the four sites that Si has, only three were calculated.", "VASP then ran HSE06 on three of the defect's structures and on the perfect cell, with the atoms held. Those are the states that were stable in r²SCAN or might become so, and the hybrid hasn't tested any other charge. The valence-band top is the perfect cell's highest level, moved by r²SCAN's step from its k-point to the true top, and the gap of 1.4 eV is HSE06's by our DFT code. These values leave out spin–orbit coupling, which narrows the ground state's gap by 0.12 eV.", "A carrier is widely spread in the hybrid. In so small a cell its exchange with itself and the size correction then make its level too deep, so that isn't settled. In our tests such acceptors came out 0.15 to 0.35 eV deeper than measured.", "As the Fermi level rises through the gap, the defect's charge goes from 0 to −1. (0/−1) isn't settled, and came out 0.14 eV above the valence-band top and 1.30 eV below the conduction-band bottom. No positive state was found to be stable in the gap (though the crossing (+1/0) lies only 0.10 eV inside the valence band).", "Counting from the valence-band top, the study from r²SCAN's energies, in the same gap, has (0/−1) shallow, about 0.025 eV from the valence-band top by a hydrogen-like model.", "At a charge of −1, it has 4 Pt at 2.69 to 2.73 Å and 6 Ti at 3.01 to 3.05 Å, where Si had 4 Pt at 2.52 to 2.59 Å and 6 Ti at 2.99 to 3.03 Å. At a charge of 0, with one unpaired electron and 34% of the atoms' spin on two Ti, it has 4 Pt at 2.70 Å and 6 Ti at 3.01 to 3.09 Å, where Si had 4 Pt at 2.52 to 2.59 Å and 6 Ti at 2.99 to 3.03 Å.", "At a charge of 0 a carrier has a wide orbital, which in so small a cell gains up to 0.10 eV too much by exchange with itself, so it may be bound that much less.", "The remaining notes are on the crystal's structure and ground state.", "The ground state's band edges weren't searched for again with spin–orbit coupling, so its gap with that may be too wide."], "on_the_method": {"known_error": "Only two deep acceptors' levels were checked, which were 0.06 and 0.13 eV deeper than measured."}}, "run_times": {"this_property": ["Our DFT code, r²SCAN single point (24 atoms, 24 k-points): 27 s on 4 vCPUs (AMD EPYC).", "Our DFT code, HSE06 single point with band energies (24 atoms, 48 k-points, bands at 1 k-point): 5.6 min on 32 vCPUs (Intel Xeon).", "Our DFT code, r²SCAN single point with band energies (24 atoms, 48 k-points, bands at 4 k-points): 14 s on 16 vCPUs (AMD EPYC).", "Our DFT code, r²SCAN DFPT Γ-point phonons, permittivity and Born charges with their ground state (24 atoms, 60 k-points, further k-points of its own for the field's response): 6.5 min on 16 vCPUs (AMD EPYC).", "pydefect, finite-size charge corrections, 12 runs: 2 to 3 s each on 4 vCPUs (AMD EPYC), summing to 25 s.", "Its runs, timed or not, include those on the perfect crystal, and the semilocal search for the defect's structures."]}}